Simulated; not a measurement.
{"film": "amorphous InGaZnO₄ of low density (5.24 g/cm³)", "defect": "one added H", "series": "Added H atoms in amorphous InGaZnO₄ of low density (5.24 g/cm³), from site to site", "method": "Plane-wave PAW DFT in our DFT code, at the one k-point (¼, ¼, ¼) and at the film's own fixed lattice. r²SCAN found the structures, with the middle of a smooth cutoff at 330 eV in the searches and then at 540 eV. HSE06, DD-PBE0 and HISS are single points at those structures, at 510 eV. DD-PBE0 has 1/ε∞ = 0.307 of exact exchange, by the film's calculated ε∞, and HISS is a double range-separated hybrid. An even number of electrons was relaxed without spin, and then tested for a lower magnetic state in r²SCAN, but in the hybrids only at saddles with a narrow gap. \"HSE06, relaxed\" is no single point, but has each structure converged again in HSE06. At each charge DFT relaxed starting structures about the site, and for a full shell that stayed there a learned potential proposed more. The lowest form at the site was taken, which needn't be the lowest in the cell. Where hops were searched, it then settled, step by step, into any lower minimum that it reaches with its electrons kept, either over less than 0.2 eV or, if that minimum is no hop away, by a way no higher than its lowest hop. Values are for the settled form unless they say otherwise. H was searched throughout one sphere, of radius 3.5 Å about an O, so its forms lie at different places. At +1 it's a hydroxyl. At −1 it was searched as H⁻ on metal, and separately as a hydroxyl beside two electrons that metals trap within 4.2 Å of the H, and a level takes the lower of those in each method unless it says otherwise. That second search mostly began by drawing two metals together as the O between them made way. It had no learned potential, hops or settling, so how fast its form arises is unknown, and charge 0 wasn't started from it. A formation energy has the Fermi level at the conduction edge, counts O from ½O₂ and H from ½H₂ at rest, and has Kumagai and Oba's correction for a charge's images. A level (q/q′) is the Fermi level at which those charges tie. Levels are counted from the same method's conduction edge in the perfect cell, with its atoms at rest, so a negative one is in the gap and a positive one in the band. That edge is at Γ, from a 2×2×2 mesh. Electrons that spread over more than a quarter of the atoms are the band's, and give no value. Atoms' shares and charges, lengths and harmonic wavenumbers are r²SCAN's. A free energy adds the ideal gas and three modes for each atom that comes or goes, and no other change in the film's vibrations or edges. To see whether the glass itself had relaxed, each full shell's form was undone, with any missing O put back in the best of up to 25 holes. A form one hop away wasn't, and may include such a gain. It's the end of one of the lowest few hops, and others may end lower. In, Ga and Zn count as bonded to O within 2.65, 2.35 and 2.5 Å, and to H within 2.45, 2.2 and 2.25. A bond to O is broken or made if it passes that by 0.15 Å on both sides. Coordinates are in Å from the O, the vacant site, the H or the middle of two H.", "film's_making": "The film is modelled by 8 cubic, periodic and stoichiometric cells of 168 atoms, with no surface and no hydrogen of their own. A learned potential cooled each from a melt, at 10 K/ps from 1,900 to 700 K, in a swollen box that it then released, which left it less dense, with wider voids. r²SCAN relaxed the cells to zero pressure, though a cube keeps a shear stress of about 1 GPa, and aged them: it put a vacancy (neutral, and +2) or a proton at each O, or a hydride beside each metal atom, relaxed, undid that and relaxed again, and kept any form that was over 0.04 eV lower with no O–O or metal–metal bond. A wider search can still find lower ones. A sputtered or ALD film isn't made so, and its structure may differ.", "known_errors": "At 34 sites r²SCAN's search was repeated with twice the effort and another seed. Of their 60 forms, 49 kept their energy within 0.05 eV. Seven came out lower, by up to 0.4 eV (about 30% of r²SCAN's gap), and four higher, by up to 0.75. Forms in five compositions were relaxed again in cells eight times as large, in r²SCAN at the lower cutoff and with no new search. Some bare vacancies then gave their electrons to the band, and fell by 0.4 to 1.5 eV (30% of r²SCAN's gap or more), so the small cell can hold forms that a film wouldn't. They were all three neutral ones whose filled level lay within 0.3 eV of the conduction edge, three of 13 from there to 0.7, and seven of nine at +1 within 0.6, but none of 13 deeper forms. With electrons kept at the defect, 39 levels moved by 0.05 eV (root mean square; 4% of that gap), and 81 formation energies by 0.06, but 20 others, in which more than five atoms move over 0.5 Å, by 0.18 (15%). At the same structures, 16 r²SCAN levels differed in VASP by 0.04 eV, and 40 formation energies by 0.07 (root mean squares; 3 and 5% of the gap). From each method's conduction edge, 29 levels lay on average 0.57 eV higher in r²SCAN than in the RPA with G₀W₀'s edge, and 0.40 higher in HSE06 (19 and 14% of G₀W₀'s gap). DD-PBE0's and HISS's differed from the RPA's by 2 and 5% of it (root mean squares), though their gaps are 17% wider. Those tests were made before the hydroxyl was searched at −1. With about twice the starts its energy stayed within 0.05 eV at 17 of 24 sites, fell at six, by up to 0.3 eV (about 25% of r²SCAN's gap), and rose at one, by 0.4. A site then also starts from the whole cell's other minima, which lowered about one in eight, by a median of 0.3 eV and up to 1.2. Others may be missed by as much. In cells eight times as large, 20 forms with two electrons trapped beside one H were relaxed again too. Five of the nine whose filled level lay over r²SCAN's conduction edge or within 0.3 eV of it gave them to the band, but none of 11 deeper ones. With their electrons kept, their levels moved by 0.05 eV (root mean square; 3% of r²SCAN's gap). With the hydroxyl, 13 r²SCAN levels differed in VASP by 0.02 eV (2% of the gap), and 11 lay on average 0.57 eV over the RPA's, HSE06's 0.36 over, DD-PBE0's 0.04 under and HISS's 0.06 over (19, 12, 1 and 2% of G₀W₀'s gap). The correction for images puts its whole charge at the H, which by a model of two point charges lowers its level by about 0.02 eV.", "lab_check": "We found no measured thermodynamic level or formation energy of this defect in an amorphous film, so those and their trends with composition are unchecked. r²SCAN and HSE06 make H a shallow donor in crystalline ZnO, In₂O₃ and β-Ga₂O₃, as H or muonium is observed to be, while DD-PBE0 and HISS put its (+1/−1) level 0.3 eV under β-Ga₂O₃'s conduction edge. In dense amorphous InGaZnO₄ each method makes the lowest H⁺ stabler than the lowest H⁻ up to the conduction edge, in all eight cells, and in HSE06 no neutral atom was stable at any of 58 sites, as measured carriers and muons imply. A hydroxyl beside two trapped electrons, which was searched after that check, is stabler than the cell's lowest H⁺ at the edge in one of them in DD-PBE0 and HISS, and in none in r²SCAN or HSE06. With no bar set, H⁻'s filled level there (at the 50 or so sites where it stood out from the valence band) was on average 27% shallower in HSE06 than a measured state that grows with H but may be OH's, and 3 to 6% deeper in HISS and DD-PBE0. Five of hydrogen's harmonic wavenumbers in crystalline ZnO and In₂O₃ were 5.3% from measured ones in r²SCAN (root mean square, with the stretches' anharmonicity taken out), which just misses our bar of 5%. HSE06's gap of amorphous InGaZnO₄ is 21% under measured ones, and DD-PBE0's and HISS's are 8 to 9% over.", "cell": {"atoms": "In24 Ga24 Zn24 O96", "side_Å": 13.19, "film's_density_g/cm³": 5.24}, "site": "cell 5, site 92, an O that was chosen at random, apart from its cell's others", "cell's_gap_eV": {"r²SCAN": 1.35, "HSE06": 2.49, "DD-PBE0": 3.74, "HISS": 3.38, "HSE06, relaxed": 2.54}, "calculated_static_permittivity_in_the_correction": 10.0, "charges": [{"charge": "+1", "starting_structures": "50, of which 12 went to another place or bonding", "hydrogen_is": "a hydroxyl", "hydrogen": [{"nearest_O_Å": 0.984, "next_O_Å": 2.06, "between_those_O_Å": 3.04, "nearest_O's_metals": "Ga at 1.96 Å (4 O), Zn at 2.04 Å (5 O), In at 2.52 Å (6 O)", "Bader_charge_e": 0.62}], "from_the_chosen_site_Å": 2.52, "film's_change": {"furthest_move": "Zn by 1.54 Å", "move_over_0.5_Å": "1 Zn", "bonds_broken": "2 Zn–O", "bonds_made": "1 Zn–O"}, "atoms_within_3.5_Å_xyz": "H 0.00 0.00 0.00; O 0.05 0.61 -0.77; O -0.24 -1.43 1.46; Ga -1.49 0.20 -1.91; Zn 1.91 0.33 -1.57; O 0.49 1.59 1.86; O 2.41 -0.91 0.12; O -1.82 -1.46 -1.21; In 1.02 2.71 0.23; Zn -1.46 1.67 1.91; O -2.77 0.41 1.09; Zn 1.20 -2.65 0.88; In -1.86 -2.50 0.56; Ga -0.29 -0.69 3.16; O 2.85 1.82 -0.45; O -2.66 1.62 -1.54", "H's_wavenumbers_cm⁻¹": [3404, 1066, 890], "formation_energy_eV": {"r²SCAN": -0.83, "HSE06": -0.67, "DD-PBE0": -0.17, "HISS": -0.33, "HSE06, relaxed": -0.64}, "of_which_the_images'_correction_in_r²SCAN_eV": 0.13, "to_add_for_a_free_energy_eV": {"for its H, against 0.05 bar of H₂": {"100 °C": 0.45, "250 °C": 0.57}}}, {"charge": "0", "searched_without": "any start from the hydroxyl beside trapped electrons, which with one electron may be a form too, and the lowest", "starting_structures": "2, of which 1 gave electrons to the conduction band", "hydrogen_is": "H on metal", "hydrogen": [{"nearest_O_Å": 2.356, "its_metals": "In at 2.29 Å (5 O)", "Bader_charge_e": -0.04}], "from_the_chosen_site_Å": 3.54, "film's_change": {"furthest_move": "O by 0.10 Å"}, "formation_energy_eV": {"r²SCAN": 2.07, "HSE06": 2.26, "DD-PBE0": 2.27, "HISS": 2.29, "HSE06, relaxed": 2.25}}, {"charge": "−1", "searched_as": "H⁻ on metal", "starting_structures": "45, of which 10 went to another place or bonding and 4 gave electrons to the conduction band", "hydrogen_is": "H on metal", "hydrogen": [{"nearest_O_Å": 2.608, "its_metals": "In at 1.80 Å (5 O)", "Bader_charge_e": -0.43}], "from_the_chosen_site_Å": 3.43, "film's_change": {"furthest_move": "In by 0.41 Å"}, "atoms_within_3.5_Å_xyz": "H 0.00 0.00 0.00; In 0.34 -1.44 -1.03; O -1.59 1.20 1.68; Zn -1.11 1.39 -1.97; O -0.23 -0.17 -2.65; Zn -2.58 -0.33 0.60; O 0.70 -2.53 0.99; O -1.94 -2.08 -0.31; Ga -0.69 2.70 0.96; O 1.22 -0.05 2.74; O -0.51 2.87 -0.83; O -2.84 0.84 -1.08; Ga -1.06 -2.84 1.23; O 2.31 -1.76 -1.52; In -0.80 -0.24 3.22; O -2.01 -1.62 2.28", "H's_wavenumbers_cm⁻¹": [1544, 682, 483], "highest_filled_Kohn–Sham_level_with_over_8%_on_H,_where_near_or_over_the_valence_edge_eV": {"r²SCAN": -1.2, "HSE06": -2.06, "DD-PBE0": -3.24, "HISS": -2.82, "HSE06, relaxed": -2.12}, "formation_energy_eV": {"r²SCAN": 1.01, "HSE06": 0.84, "DD-PBE0": 0.31, "HISS": 0.47, "HSE06, relaxed": 0.81}, "of_which_the_images'_correction_in_r²SCAN_eV": 0.15, "a_lower_form_one_hop_away": {"hop": "from H on metal to a hydroxyl", "barrier_in_r²SCAN_eV": 1.06, "formation_energy_eV": {"r²SCAN": 0.73, "HSE06": 0.43, "DD-PBE0": -0.1, "HISS": 0.08, "HSE06, relaxed": 0.39}}, "to_add_for_a_free_energy_eV": {"for its H, against 0.05 bar of H₂": {"100 °C": 0.28, "250 °C": 0.39}}}, {"charge": "−1", "searched_as": "a hydroxyl beside two trapped electrons", "starting_structures": "92, of which 38 went to another place or bonding, 23 gave electrons to the conduction band and 4 trapped their charge elsewhere in the film", "hydrogen_is": "a hydroxyl", "hydrogen": [{"nearest_O_Å": 1.012, "next_O_Å": 1.59, "between_those_O_Å": 2.58, "nearest_O's_metals": "Ga at 1.93 Å (3 O), In at 2.09 Å (5 O), In at 2.62 Å (6 O)", "Bader_charge_e": 0.64}], "trapped_electrons": {"of_the_highest_filled_level": "Ga with 3 O has 15% (and gains 0.59 e), In with 3 O has 12% (and gains 0.57 e)", "closest_of_those_metals": "Ga–In at 2.60 Å, against 2.99 in the perfect film"}, "from_the_chosen_site_Å": 3.32, "film's_change": {"furthest_move": "O by 1.72 Å", "move_over_0.5_Å": "2 O", "bonds_broken": "1 In–O and 1 Ga–O", "bonds_made": "1 Zn–O"}, "atoms_within_3.5_Å_xyz": "H 0.00 0.00 0.00; O 0.01 0.68 -0.75; O 0.17 -1.34 0.85; O -1.04 1.50 1.76; Ga -1.36 0.46 -2.09; In 1.92 1.50 -0.85; In 1.34 -2.36 -0.59; O 2.67 -0.54 -0.60; In -1.68 -2.20 0.53; O -2.21 -1.04 -1.43; In -1.27 2.86 -0.09; O -2.56 1.64 -1.20; O 1.78 0.03 2.80; O 0.71 3.30 -0.62", "H's_wavenumbers_cm⁻¹": [2794, 1253, 910], "trapped_electrons'_Kohn–Sham_level_eV": {"r²SCAN": -1.0, "HSE06": -1.79, "DD-PBE0": -2.93, "HISS": -2.45, "HSE06, relaxed": -1.85}, "formation_energy_eV": {"r²SCAN": 0.22, "HSE06": -0.08, "DD-PBE0": -0.62, "HISS": -0.5, "HSE06, relaxed": -0.11}, "of_which_the_images'_correction_in_r²SCAN_eV": 0.12, "to_add_for_a_free_energy_eV": {"for its H, against 0.05 bar of H₂": {"100 °C": 0.43}}, "relaxed_at_+1,_in_r²SCAN_at_the_lower_cutoff": {"over_the_form_given_at_+1_eV": 0.02, "film's_furthest_atom_from_its_first_place_Å": 0.35}}], "level_(+1/−1)_from_the_conduction_edge_eV": {"r²SCAN": 0.52, "HSE06": 0.3, "DD-PBE0": -0.23, "HISS": -0.08, "HSE06, relaxed": 0.26}, "that_level_with_each_form_at_−1_eV": {"searched as H⁻ on metal": {"r²SCAN": 0.92, "HSE06": 0.75, "DD-PBE0": 0.24, "HISS": 0.4, "HSE06, relaxed": 0.72}, "searched as a hydroxyl beside two trapped electrons": {"r²SCAN": 0.52, "HSE06": 0.3, "DD-PBE0": -0.23, "HISS": -0.08, "HSE06, relaxed": 0.26}}, "that_level_with_the_lower_forms_one_hop_away_eV": {"r²SCAN": 0.52, "HSE06": 0.3, "DD-PBE0": -0.23, "HISS": -0.08, "HSE06, relaxed": 0.26}, "stable_charge_at_the_conduction_edge,_before_any_hop": {"r²SCAN": "+1", "HSE06": "+1", "DD-PBE0": "−1", "HISS": "−1", "HSE06, relaxed": "+1"}, "those_methods_agree_on_it": false, "notes": ["At charge +1, the film doesn't go back once the defect is undone, but in r²SCAN stays 0.14 eV over where it began."], "note_on_the_runs": "A run of rough relaxations has up to four, with the time of all and the steps of the longest.", "run_times": ["rough r²SCAN relaxations of a search, in our DFT code, 30 runs (168 to 169 atoms): 55 to 699 s each on 8 vCPUs (AMD EPYC).", "relaxations with a learned potential, and not DFT, 2 runs (169 atoms): 6 to 7 s each on one shared H100.", "r²SCAN relaxation and single point, in our DFT code, 6 runs (168 to 169 atoms): 262 to 459 s each on 8 vCPUs (AMD EPYC, Intel Xeon).", "single points in HSE06, DD-PBE0, HISS, with the search for lower states, in our DFT code, 4 runs (168 to 169 atoms): 45 to 80 s each on one H200.", "HSE06 relaxation and single point, in our DFT code, 4 runs (168 to 169 atoms): 23 to 46 s each on one H200.", "r²SCAN force constants by finite differences, in our DFT code, 3 runs (169 atoms): 251 to 615 s each on 8 vCPUs (AMD EPYC).", "the molecule H₂ in each method, in our DFT code (2 atoms): 47 s on one H200.", "rough r²SCAN relaxations of a search, in our DFT code, 25 runs (168 to 169 atoms): 246 to 4,183 s each on 4 vCPUs (AMD EPYC, Intel Xeon).", "single points in HSE06, DD-PBE0, HISS, with the search for lower states, in our DFT code (169 atoms): 44 s on one H100.", "HSE06 relaxation and single point, in our DFT code (169 atoms): 26 s on one H100.", "single points in r²SCAN, HSE06, DD-PBE0, HISS, with the search for lower states, in our DFT code (168 atoms): 127 s on one H200.", "single points in HSE06, with the search for lower states, in our DFT code (168 atoms): 38 s on one H200."]}